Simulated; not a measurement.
{"material": "Ruddlesden–Popper Ca₂ZrO₄, as a (001) film at +2% biaxial strain", "wanted": "its permittivity, soft modes and gap, as a capacitor's dielectric", "series": ["Ruddlesden–Popper A₂ZrO₄, as a (001) film at +2% biaxial strain: A changes", "Ruddlesden–Popper Ca₂MO₄, as a (001) film at +2% biaxial strain: M changes", "Ruddlesden–Popper Ca₂ZrO₄, as a (001) film under biaxial strain: the strain changes", "Ruddlesden–Popper Caₙ₊₁ZrₙO₃ₙ₊₁, as a (001) film at +2% biaxial strain: n changes"], "method": "Plane-wave PAW DFT in VASP 6.6.1 (a patched build, r10 and r13), at 0 K and without spin, in a neutral periodic cell, Ca₈Zr₄O₁₆. It has a cutoff of 600 eV, mostly the GW potentials, a correction for Pulay stress, and 8 k-points, moved a quarter of a step off Γ. The learned potential PET-MAD searched for distortions from 33 shaken starts, and PBEsol relaxed its lowest minimum. Each functional relaxed the atoms and the lattice itself, and went on downhill wherever a vibration at Γ was unstable, alone or with a strain, whose stiffness was taken from the learned potential. So only distortions with this cell's period were tried. The film is a bulk cell with no surfaces, which can stretch and shear out of its plane. Its strain is counted from the stress-free cell's lattice in the same functional, made tetragonal at its own volume, and is positive in tension. Force constants are by central differences: along all 81 directions in PBEsol, and along the soft and polar ones (11 in r²SCAN+rVV10 and 11 in the LDA) in the others, with PBEsol's between the rest. Optical permittivities and Born charges are by perturbation theory, which VASP doesn't have for meta-GGAs. So each permittivity that is labelled r²SCAN+rVV10 has that functional's structure and forces, but PBEsol's optical part and Born charges on that structure. For fields of 1 MV/cm, the atoms are relaxed at fixed strain under the field's forces on their zero-field Born charges, with the symmetry that the field leaves. Gaps are on a finer mesh through Γ. A hybrid's is for the r²SCAN+rVV10 structure, as PBEsol's gap there plus the hybrid's change from it on a coarse mesh. The dielectric-dependent hybrid is PBE0 with its share of exact exchange set to 1 over PBEsol's mean optical permittivity there. In the LDA the force constants and the relaxations in a field have a real-space grid twice as fine as the structure's, since the force on Zr is sensitive to it.", "definitions": "Permittivities are relative and at fixed strain, for one domain with classical ions at 0 K, and have no part from moving walls, hopping defects or carriers. a, b and c are the conventional axes of the ideal Ruddlesden–Popper structure, as this cell deforms them. Where it shears them, values along a, b and c are along the three perpendicular directions that lie nearest to them. A mean is a third of the trace. A numerical range is for every force constant being 0.1 eV/Å² stiffer or softer, and a permittivity is given as over a value where a direction that carries a dipole is too flat to resolve. The permittivity between two fields is the change in electric displacement over the change in field, each applied to the relaxed cell. An axis's soft mode is the lowest transverse vibration that gives at least a tenth of the ions' permittivity along it, or else the one that gives most. Where several give about a tenth, a slight change in the forces can change which that is. Even with no strain, a film's plane can split equal vibrations, and so their share. A negative frequency is an imaginary one. A polar distortion is one that allows a polarisation which the ions on their ideal sites wouldn't, and may be only a dopant's off-centring. Shifts are from the nearest ideal sites, less the anions' mean shift. Their polarisation has no part from the electrons, and includes that of the atoms that move around a dopant or vacancy, which isn't ferroelectricity. Space groups hold within 0.012 Å, and coordinations are Hoppe's effective ones. A cell's framework is the bonds of the cations on Zr's sites, up to 1.3 times each one's mean length. The cell counts as its phase while it keeps most of the ideal framework's bonds, gains few others, and keeps roughly its shape, so it may be tilted, distorted, or rebuilt around a dopant.", "known_errors": ["Against measurements, where the first method is judged by marks that were set beforehand. In these checks alone, a cell with any polar distortion counts as having a 1/ε of 0, since none of the measured crystals is ferroelectric.", "1/ε of zirconates, hafnates, scandates and like perovskites at room temperature, in r²SCAN+rVV10, PBEsol and the LDA: 22 values are off by a mean 10%, 13% and 11%, or with signs −2.5%, −8% and −2.3% (mark 20%). That passes.", "1/ε between undoped oxides or their axes, in r²SCAN+rVV10, PBEsol and the LDA: 20 changes are off by 23%, 24% and 26% of their mean size (mark 50%); the sign is right in 20, 20 and 20 of 20 (mark 80%). That passes. Scored again afterwards, with each polar cell's own permittivity: 20 changes are off by 24%, 26% and 26% of their mean size; the sign is right in 20, 19 and 20 of 20.", "Anatase's soft mode under strain, with no measurement on strained rutile, in r²SCAN+rVV10, PBEsol and the LDA: 3 changes are off by 113%, 121% and 62% of their mean size (mark 50%); the sign is right in 3, 3 and 3 of 3 (mark 100%). That misses.", "The permittivity in a field has no check against measurements for such oxides.", "Undoped oxides' soft modes at room temperature, in r²SCAN+rVV10, PBEsol and the LDA: 11 values are off by a mean 17%, 27% and 15%, or with signs −14%, −27% and −9% (mark 15%). That misses.", "Lattice constants from rutile to RuO₂, IrO₂ and SnO₂, in r²SCAN+rVV10, PBEsol and the LDA: 6 changes are off by 10%, 17% and 16% of their mean size (mark 20%); the sign is right in 6, 6 and 6 of 6 (mark 100%). That passes.", "Undoped oxides' lattice constants at room temperature, in r²SCAN+rVV10, PBEsol and the LDA: 12 values are off by a mean 0.2%, 0.3% and 1.2%, or with signs −0.2%, −0.3% and −1.2% (mark 0.5%). That passes.", "Undoped oxides' optical permittivity, which for the first method is PBEsol's on its structure, in r²SCAN+rVV10, PBEsol and the LDA: 7 values are off by a mean 15%, 16% and 15%, or with signs 15%, 16% and 15% (mark 10%). That misses.", "Undoped oxides' gaps, mostly optical ones, in HSE06, the dielectric-dependent hybrid, r²SCAN+rVV10, PBEsol and the LDA: 18 values are off by a mean 8%, 6%, 29%, 42% and 40%, or with signs −2.6%, 3.0%, −29%, −42% and −40% (mark 10%); 11 changes are off by 38%, 20%, 38%, 48% and 43% of their mean size (mark 50%); the sign is right in 10, 11, 10, 9 and 10 of 11 (mark 80%). That passes.", "A ferroelectric cell's permittivity is that of one frozen domain. So a dopant or strain that makes it more polar can lower it here, and yet raise it at room temperature, by bringing the Curie point nearer. No such permittivity has a check against measurements.", "A finer k-mesh moved a soft mode's force constant by up to 0.1 eV/Å² in rutile, anatase and SrTiO₃, which is about 3% of a permittivity of 100, and 30% of one of 1,000. Equivalent axes can differ by as much. Four cases were repeated whole on finer meshes, which moved their gaps by under 1%.", "In the first 63 repeats in Quantum ESPRESSO, with other potentials, PBEsol's 1/ε differed by a median 3%. Soft crystals differed more: KTaO₃'s permittivity was about 330 here and 2,500 there, and BaO's 109 and 75.", "The learned potential slightly favours polar forms. Of the first 135 cells that were searched again from another seed, two ended lower, by 1 and 4 meV per formula unit. "], "static_permittivity_normal_to_the_film": {"r²SCAN+rVV10": 13.8, "PBEsol": 14.4, "LDA": 14.0}, "static_permittivity_along_a_b_c": {"r²SCAN+rVV10": [28.6, 28.6, 13.8], "PBEsol": [31.7, 31.7, 14.4], "LDA": [27.7, 27.7, 14.0]}, "mean_static_permittivity": {"r²SCAN+rVV10": 23.7, "PBEsol": 25.9, "LDA": 23.2}, "optical_permittivity_along_a_b_c": {"PBEsol on the r²SCAN+rVV10 structure": [4.21, 4.21, 4.07], "PBEsol": [4.21, 4.21, 4.06], "LDA": [4.23, 4.23, 4.08]}, "normal to the film": {"static_permittivity's_numerical_range": {"r²SCAN+rVV10": [13.6, 14.1], "PBEsol": [14.2, 14.7], "LDA": [13.8, 14.3]}, "permittivity_between_fields_of_±1_MV_per_cm": {"r²SCAN+rVV10": 13.8, "PBEsol": 14.4, "LDA": 14.1}, "polarisation_gained_in_each_field_uC_per_cm2": {"r²SCAN+rVV10": [1.14, 1.14], "PBEsol": [1.19, 1.19], "LDA": [1.16, 1.16]}, "energy_stored_in_each_field_J_per_cm3": {"r²SCAN+rVV10": [0.56, 0.56], "PBEsol": [0.59, 0.59], "LDA": [0.58, 0.58]}}, "soft_mode_along_a_b_c_per_cm": {"r²SCAN+rVV10": [154, 154, 191], "PBEsol": [146, 146, 184], "LDA": [89, 89, 191]}, "its_share_of_the_ions'_permittivity": {"r²SCAN+rVV10": [0.14, 0.14, 0.22], "PBEsol": [0.17, 0.17, 0.23], "LDA": [0.11, 0.11, 0.2]}, "the_cell's_lowest_and_highest_optical_vibration_per_cm": {"PBEsol": [79, 689]}, "gap_eV": {"r²SCAN+rVV10": 4.28, "PBEsol": 3.75, "LDA": 3.75, "HSE06": 5.41, "dielectric-dependent hybrid": 6.07}, "dielectric-dependent_hybrid's_share_of_exact_exchange": 0.24, "space_group": {"r²SCAN+rVV10": "Pbca", "PBEsol": "Pbca", "LDA": "Pbca"}, "a_b_c_A": {"r²SCAN+rVV10": [4.131, 4.131, 11.579], "PBEsol": [4.123, 4.123, 11.554], "LDA": [4.086, 4.086, 11.411]}, "angles_deg": {"r²SCAN+rVV10": [90.0, 90.0, 90.0], "PBEsol": [90.0, 90.0, 90.0], "LDA": [90.0, 90.0, 90.0]}, "volume_per_formula_unit_A3": {"r²SCAN+rVV10": 98.8, "PBEsol": 98.2, "LDA": 95.24}, "mean_polar_shift_of_Zr_along_a_b_c_A": {"r²SCAN+rVV10": [0.0, 0.0, 0.0], "PBEsol": [0.0, 0.0, 0.0], "LDA": [0.0, 0.0, 0.0]}, "mean_angle_at_the_anions_that_join_octahedra_deg": {"r²SCAN+rVV10": 148.5, "PBEsol": 148.4, "LDA": 147.8}, "as_a_film": {"normal_along_a_b_c": [0.0, 0.0, 1.0], "mean_stress_in_the_plane_GPa": {"r²SCAN+rVV10": 4.5, "PBEsol": 4.4, "LDA": 4.8}, "energy_over_the_stress-free_cell_meV_per_formula_unit": {"r²SCAN+rVV10": 66.4, "PBEsol": 63.5, "LDA": 68.4}}, "what_explains_them_in_r²SCAN+rVV10": {"by_element": {"Ca": {"mean_bond_A": 2.368, "shortest_bond_A": 2.237, "coordination": 5.2, "largest_shift_A": 0.35, "mean_PBEsol_born_charge_along_a_b_c_e": [2.31, 2.31, 2.51]}, "Zr": {"mean_bond_A": 2.119, "shortest_bond_A": 2.073, "coordination": 5.9, "largest_shift_A": 0.0, "mean_PBEsol_born_charge_along_a_b_c_e": [5.66, 5.66, 4.86]}, "O": {"largest_shift_A": 0.68, "mean_PBEsol_born_charge_along_a_b_c_e": [-2.57, -2.57, -2.47]}}, "framework's_bonds": {"ideal": 24, "lost": 0, "new": 0}, "valence_edge": {"over_the_mean_potential_at_the_oxygen_cores_eV": 121.34, "elements'_shares": {"O": 0.95}}, "conduction_edge": {"over_the_mean_potential_at_the_oxygen_cores_eV": 125.62, "elements'_shares": {"Zr": 0.83, "Ca": 0.13, "O": 0.05}}}, "changes": {"from": "Ruddlesden–Popper Ca₂ZrO₄, as a (001) film at 0% biaxial strain", "1000 over the static permittivity normal to the film": {"r²SCAN+rVV10": 4.1, "PBEsol": 4.2, "LDA": 4.5, "methods_agree_on_the_sign": "yes"}, "1000 over the mean static permittivity": {"r²SCAN+rVV10": -6.1, "PBEsol": -6.6, "LDA": -5.0, "methods_agree_on_the_sign": "yes"}, "the permittivity between fields of ±1 MV/cm normal to the film": {"r²SCAN+rVV10": -0.9, "PBEsol": -1.0, "LDA": -0.9, "methods_agree_on_the_sign": "yes"}, "the gap, in eV": {"r²SCAN+rVV10": -0.19, "PBEsol": -0.18, "LDA": -0.19, "HSE06": -0.19, "dielectric-dependent hybrid": -0.19, "methods_agree_on_the_sign": "yes"}}, "r²SCAN+rVV10_structure": {"cell_A": [[4.131, 4.131, 0.0], [4.131, -4.131, 0.0], [0.0, 0.0, -11.579]], "fractional_positions": {"Ca": "0.9829 0.4462 0.1538; 0.0171 0.5538 0.8462; 0.5171 0.9462 0.1538; 0.4829 0.0538 0.8462; 0.9829 0.0538 0.6538; 0.0171 0.9462 0.3462; 0.5171 0.5538 0.6538; 0.4829 0.4462 0.3462", "Zr": "0.0000 0.5000 0.5000; 0.5000 0.0000 0.5000; 0.0000 0.0000 0.0000; 0.5000 0.5000 0.0000", "O": "0.8974 0.4534 0.6698; 0.1026 0.5466 0.3302; 0.2999 0.3004 0.5354; 0.8974 0.0466 0.1698; 0.1026 0.9534 0.8302; 0.6026 0.9534 0.6698; 0.3974 0.0466 0.3302; 0.2999 0.1996 0.0354; 0.2001 0.8004 0.5354; 0.2001 0.6996 0.0354; 0.7999 0.1996 0.4646; 0.7001 0.6996 0.4646; 0.6026 0.5466 0.1698; 0.3974 0.4534 0.8302; 0.7001 0.8004 0.9646; 0.7999 0.3004 0.9646"}}, "run_times": ["a search with the learned potential PET-MAD, 2 runs (28 atoms): 78 to 101 s each on 16 vCPUs (AMD EPYC).", "PBEsol relaxation in VASP, 4 runs (28 atoms): 95 to 174 s each on 16 vCPUs (AMD EPYC, Intel Xeon).", "PBEsol forces on displaced atoms in VASP, 4 runs (28 atoms): 939 to 1,511 s each on 16 vCPUs (AMD EPYC, Intel Xeon).", "r²SCAN+rVV10 relaxation in VASP, 2 runs (28 atoms): 1,004 to 1,018 s each on 16 vCPUs (AMD EPYC, Intel Xeon).", "PBEsol permittivity and Born charges by perturbation theory in VASP, 3 runs (28 atoms): 990 to 1,826 s each on 16 vCPUs (AMD EPYC, Intel Xeon).", "r²SCAN+rVV10 forces on displaced atoms in VASP, 4 runs (28 atoms): 799 to 1,193 s each on 16 vCPUs (AMD EPYC, Intel Xeon).", "r²SCAN+rVV10 relaxation under constant forces in VASP (28 atoms): 687 s on 16 vCPUs (AMD EPYC).", "r²SCAN+rVV10 levels on a fine mesh in VASP (28 atoms): 360 s on 16 vCPUs (AMD EPYC).", "PBEsol relaxation under constant forces in VASP (28 atoms): 552 s on 16 vCPUs (AMD EPYC).", "PBEsol levels on a fine mesh in VASP, 3 runs (28 atoms): 224 to 245 s each on 16 vCPUs (AMD EPYC).", "LDA relaxation in VASP, 2 runs (28 atoms): 216 to 284 s each on 16 vCPUs (AMD EPYC).", "LDA forces on displaced atoms in VASP, 3 runs (28 atoms): 651 to 904 s each on 16 vCPUs (AMD EPYC).", "LDA permittivity and Born charges by perturbation theory in VASP (28 atoms): 1,054 s on 16 vCPUs (AMD EPYC).", "LDA relaxation under constant forces in VASP (28 atoms): 247 s on 16 vCPUs (Intel Xeon).", "LDA levels on a fine mesh in VASP (28 atoms): 123 s on 16 vCPUs (Intel Xeon).", "HSE06 single point in VASP, 2 runs (28 atoms): 871 to 881 s each on 32 vCPUs (AMD EPYC, Intel Xeon).", "dielectric-dependent hybrid single point in VASP (28 atoms): 1,292 s on 32 vCPUs (AMD EPYC)."]}